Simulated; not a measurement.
{"title": "Co-reactant's ligand exchange, on α-cristobalite SiO₂(101) with 4.9 single silanols per nm²: first Hf(NEt₂)₄ binds at O–H and loses NEt₂ as HNEt₂; and in this step H₂S replaces the grafted group's NEt₂ with SH, releasing HNEt₂", "sort": "co-reactant's ligand exchange", "process": "Steps of this sort occur in a co-reactant's half-cycle of atomic layer deposition. These molecules and this surface are one of many combinations that were calculated for comparison, and need not be a working process.", "equation": "O–Hf(NEt₂)₃* + H₂S → O–Hf(NEt₂)₂(SH)* + HNEt₂", "notation": "A star marks what is bound to the surface. The atoms before a grafted atom count the surface's hydrogens that its ligands have taken, and it may be bonded to more. NEt₂ is diethylamido.", "surface": "α-cristobalite SiO₂(101) with 4.9 single silanols per nm², carrying the product of O–H* + Hf(NEt₂)₄ → O–Hf(NEt₂)₃* + HNEt₂. Its Hf atom is bonded to one O and one OH of the face's own", "molecules": ["Hf(NEt₂)₄, tetrakis(diethylamido)hafnium", "H₂S, hydrogen sulfide", "HNEt₂, diethylamine"], "series": [{"series": "on α-cristobalite SiO₂(101) with 4.9 single silanols per nm²: first M(NEt₂)₄ binds at O–H and loses NEt₂ as HNEt₂; and in this step H₂S replaces the grafted group's NEt₂ with SH, releasing HNEt₂", "what_changes": "the central atom M", "here": "Hf"}, {"series": "on α-cristobalite SiO₂(101) with 4.9 single silanols per nm²: first HfL₄ binds at O–H and loses L as HL; and in this step H₂S replaces the grafted group's L with SH, releasing HL", "what_changes": "the ligand L", "here": "NEt₂"}, {"series": "on α-cristobalite SiO₂(101) with 4.9 single silanols per nm²: first Hf(NEt₂)₄ binds at O–H and loses NEt₂ as HNEt₂; and in this step HY replaces the grafted group's NEt₂ with Y, releasing HNEt₂", "what_changes": "the molecule HY", "here": "H₂S"}], "method": {"slab": "The slab was cut from the bulk crystal, with two sheets of tetrahedra. Its lowest layers are held at the bulk's places, and their cut bonds are capped with H. Its top was annealed with the learned potential PET-MAD-S 1.6, and r²SCAN+rVV10 then chose among several forms. The cell has r²SCAN+rVV10's own lattice constants. For this record DFT relaxed all but the 40 held atoms of the slab's 157 (HfSi₃₂C₁₂H₄₅N₃O₆₄), in a periodic cell of 12.86 by 12.86 Å at 99° (1.63 nm²) that is 30 Å high.", "dft": "Plane-wave PAW DFT in our DFT code, with a cutoff of 540 eV (around which the plane waves fade out), the Γ point alone, Gaussian smearing of 0.01 eV and a dipole correction. Each gas is one molecule in a box, at the same cutoff. Structures were converged on r²SCAN+rVV10's own forces, to 0.03 eV/Å unless a doubt says otherwise, by our optimiser, in which a learned potential only chooses the next point. Each energy is then a single point with a search for lower electronic states, magnetic ones included. The values in HSE06-D3(BJ), rev-vdW-DF2, RPBE and ωB97M-V are such single points on r²SCAN+rVV10's structures, and not those methods' own minima or saddles. RPBE has no dispersion term, so can put a state that dispersion binds, as it does a large adsorbed molecule, far too high.", "search": "Paths were searched with the potential PET-MAD (PET-MAD-S 1.6, learned from r²SCAN without spin), with D3(BJ) added. From 9 choices of reacting atoms it relaxed 219 poses with the bonds half made, tried to climb from 32 of them to saddles, and drove the bonds from 20 other starts, and found 29 paths, repeats included. The choices were of these sorts: at the grafted Hf, with the molecule's hydrogen going straight to the NEt₂; at the grafted Hf, with the molecule's proton passed on by an OH bonded to one Si; at the grafted Hf, with the molecule's proton passed on by an OH bonded to one Hf and one Si. A second learned potential made 177 further searches for saddles and relaxed 200 poses of the adsorbed gas. The path that is given began as the second potential's proposal. 8 of the lowest paths were then tried in DFT. The record gives one that runs downhill from the gas if there is one, and otherwise the lowest, preferring those without side reactions. Each saddle has a negative curvature in DFT, and was followed down on both sides. A lower path, or another reaction altogether, may exist. Any barrier between the gas and the path's start wasn't searched for in DFT.", "zero_point_terms": "They are harmonic, from the vibrations of 16 atoms at and around the reacting bonds, with all the others held. Each is for r²SCAN+rVV10's own states, and needn't suit a method whose value is between others. None is given for a value whose free molecule isn't wholly among those atoms.", "warnings": "The optimiser's points go through the program's interface for dynamics, which can warn of a trajectory's energy whenever the search jumps to an unrelated structure. A real change of electronic state at a given structure shows against its single point, and is then listed as a doubt."}, "known_errors": ["This sort of step missed our check against measurements. Against 4 measured apparent activation energies, of silanes with silica's OH and of water with Al–CH₃, with zero-point terms added, r²SCAN+rVV10 was off by 0.27 eV on average (31% of their mean size), and too low in 2. On the same structures the error was 0.26 eV (30%) in HSE06-D3(BJ), 0.28 eV (33%) in rev-vdW-DF2, 0.48 eV (56%) in RPBE. Of 5 differences over 0.3 eV between those cases, r²SCAN+rVV10 had the right sign in 3, and was off by 0.45 eV (55%) on average. One reference was measured in supercritical CO₂, and one is our slope through two measured rates. No barrier of a metal precursor, or on a nitride, was checked. As a rough test of energies, one molecule's ligand exchanges in r²SCAN+rVV10 released this share of a whole cycle's measured heat, which includes the film's condensation: 72% for Al₂O₃.", "In 97 random steps of this kind, searched with one potential, a second search with twice the tries found a path more than 0.1 eV lower, or one with no barrier, in 16, where barriers averaged 0.9 eV. Three slower ones hadn't ended, and neither search can find a mechanism that wasn't among its routes.", "On our structures, mostly of non-metals, VASP's single points repeated 133 of r²SCAN+rVV10's barriers to 0.008 eV on average (1% of their mean size), and 159 reaction energies to 0.012 eV (1%). A finer k-mesh moved such values by under 0.01 eV on average (under 1%), and by 0.17 eV at most.", "Energies are electronic ones, extrapolated to no smearing, with no zero-point, thermal or entropy terms and no spin–orbit coupling. They hold for this slab and coverage, and the slab's size wasn't varied for this case."], "doubts": ["Some of these results are doubtful; see the notes after them."], "reacting_bonds": {"site_and_mechanism": "at the grafted Hf, with the molecule's hydrogen going straight to the NEt₂", "bonds_to_form": ["H159–N130", "Hf112–S158"], "bonds_to_break": ["S158–H159"], "bonds_free_to_break_or_stay": ["Hf112–N130"]}, "outcome": "One saddle was found on the path.", "values": [{"quantity": "barrier"}, {"quantity": "saddle's energy from the gas"}, {"quantity": "reverse barrier"}, {"quantity": "adsorption energy", "definition": "The energy of the adsorbed complex less that of the reactants apart. It's negative where the gas binds, before it reacts. Only places near the reacting sites were searched.", "eV": {"r²SCAN+rVV10": -0.46, "HSE06-D3(BJ)": -0.52, "rev-vdW-DF2": -0.43, "RPBE": -0.02, "ωB97M-V": -0.44}, "agreement": "The slab's 4 methods with dispersion agree on the sign, and span 0.09 eV, or 20% of r²SCAN+rVV10's value.", "zero_point_term_to_add_eV": {"r²SCAN+rVV10": 0.07}}, {"quantity": "reaction energy", "definition": "The energy of the products apart less that of the reactants apart. It's negative where the step releases energy. The surface after was relaxed from this path's end, and may not be in its lowest form.", "eV": {"r²SCAN+rVV10": -0.16, "HSE06-D3(BJ)": -0.25, "rev-vdW-DF2": -0.15, "RPBE": -0.81, "ωB97M-V": -0.11}, "agreement": "The slab's 4 methods with dispersion agree on the sign, and span 0.14 eV, or 88% of r²SCAN+rVV10's value. RPBE, without dispersion, has the same sign as r²SCAN+rVV10."}, {"quantity": "reaction energy to the lowest product found", "definition": "The same equation's energy, to the lowest product of a separate search over sites and conformers, which a learned potential proposed and DFT relaxed. No path to that product was calculated. This case's series take this value. Its route or site, before it relaxed: at the grafted Hf, with the molecule's hydrogen going straight to the NEt₂. In it Hf112 is bonded to O98, N130, N145, O104 and S158; S158 is bonded to H160 and Hf112.", "eV": {"r²SCAN+rVV10": -0.46, "HSE06-D3(BJ)": -0.56, "rev-vdW-DF2": -0.46, "RPBE": -1.24, "ωB97M-V": -0.38}, "agreement": "The slab's 4 methods with dispersion agree on the sign, and span 0.18 eV, or 39% of r²SCAN+rVV10's value. RPBE, without dispersion, has the same sign as r²SCAN+rVV10."}, {"quantity": "reaction energy before anything leaves", "definition": "The energy of the path's end less that of the reactants apart.", "eV": {"r²SCAN+rVV10": -0.72, "HSE06-D3(BJ)": -0.74, "rev-vdW-DF2": -0.58, "RPBE": 0.02, "ωB97M-V": -0.72}, "agreement": "The slab's 4 methods with dispersion agree on the sign, and span 0.16 eV, or 22% of r²SCAN+rVV10's value.", "zero_point_term_to_add_eV": {"r²SCAN+rVV10": 0.2}}, {"quantity": "desorption energy of what leaves", "definition": "The energy of the products apart less that of the path's end. It includes the surface's relaxation afterwards, and no barrier to it was searched for.", "eV": {"r²SCAN+rVV10": 0.56, "HSE06-D3(BJ)": 0.49, "rev-vdW-DF2": 0.43, "RPBE": -0.83, "ωB97M-V": 0.61}, "agreement": "The slab's 4 methods with dispersion agree on the sign, and span 0.18 eV, or 32% of r²SCAN+rVV10's value. RPBE, without dispersion, has the opposite sign to r²SCAN+rVV10."}], "states": {"about": "All of these are r²SCAN+rVV10's, unless a key names another method. An atom's number is its place in the cell, and a bonded neighbour is any atom within about 1.3 times the sum of the covalent radii, which at a saddle can be a mere contact. Energies count from the surface before the step, with any arriving gas far away. An imaginary wavenumber is from DFT's curvature along a direction that the optimiser's model gave, so its size is a lower limit. Stiff vibrations are the harmonic ones above 1300 cm⁻¹, of the atoms around the reacting bonds alone. A slab's gap and edges are those of the whole thin slab at its k-points, surface states and underside included, so they aren't the material's own. Where a molecule has no bound empty level, its LUMO is a state of its box. The dipole is the whole cell's, and is positive where its positive end is on top.", "in_order": [{"state": "the surface before the step", "is": "a minimum", "lengths_Å": {"Hf112–N130": 2.02}, "bonded_neighbours_Å": {"Hf112": "O98 1.99, O104 2.52, N130 2.02, N145 2.05, N115 2.12", "N130": "C131 1.46, C129 1.46, Hf112 2.02"}, "bader_charges_e": {"Hf112": 2.51, "N130": -1.24}, "gap_eV": {"r²SCAN+rVV10": 3.78, "HSE06-D3(BJ)": 4.58}, "band_edges_from_the_vacuum_eV": {"r²SCAN+rVV10": {"highest_filled": -4.93, "lowest_empty": -1.16}, "HSE06-D3(BJ)": {"highest_filled": -5.55, "lowest_empty": -0.97}}, "dipole_e_Å": 0.32}, {"state": "the arriving gas", "is": "a molecule of H₂S", "lengths_Å": {"S158–H159": 1.34}, "stiff_vibrations_per_cm": [2703, 2716], "bonded_neighbours_Å": {"S158": "H160 1.34, H159 1.34", "H159": "S158 1.34"}, "bader_charges_e": {"S158": 0.05, "H159": -0.03}, "homo_lumo_gap_eV": {"r²SCAN+rVV10": 6.17, "HSE06-D3(BJ)": 6.44}}, {"state": "the adsorbed complex", "is": "a minimum off the path, the lowest that was found with the gas whole, which may lie at another site", "energy_eV": -0.46, "lengths_Å": {"S158–H159": 1.34, "S158–H101": 2.3, "H160–O99": 2.16}, "bonded_neighbours_Å": {"O99": "H102 0.97, Si75 1.63", "H101": "O97 0.98", "S158": "H159 1.34, H160 1.35", "H159": "S158 1.34", "H160": "S158 1.35"}, "bader_charges_e": {"O99": -1.45, "H101": 0.61, "S158": -0.04, "H159": 0.0, "H160": 0.08, "sum over the atoms from the gas": 0.04}, "gap_eV": {"r²SCAN+rVV10": 3.8, "HSE06-D3(BJ)": 4.57}, "dipole_e_Å": 0.34}, {"state": "the path's start", "is": "a minimum", "energy_eV": 0.08, "lengths_Å": {"H159–N130": 3.63, "Hf112–S158": 5.29, "S158–H159": 1.34, "Hf112–N130": 2.04}}, {"state": "the saddle", "is": "a saddle", "energy_eV": 0.35, "lengths_Å": {"H159–N130": 1.32, "Hf112–S158": 3.91, "S158–H159": 1.63, "Hf112–N130": 2.15}, "angles_deg": {"S158–H159–N130": 168, "Hf112–N130–H159": 102, "H159–S158–Hf112": 36, "N130–Hf112–S158": 48}, "imaginary_wavenumber_per_cm": 703, "bonded_neighbours_Å": {"Hf112": "O98 1.97, O104 2.60, N145 2.02, N115 2.10, N130 2.15", "N130": "H159 1.32, C131 1.48, C129 1.48, Hf112 2.15", "S158": "H160 1.34, H159 1.63", "H159": "N130 1.32, S158 1.63"}, "bader_charges_e": {"Hf112": 2.53, "N130": -1.2, "S158": -0.46, "H159": 0.35}, "gap_eV": {"r²SCAN+rVV10": 3.15, "HSE06-D3(BJ)": 3.88}, "dipole_e_Å": -0.54}, {"state": "the path's end", "is": "a minimum", "energy_eV": -0.72, "lengths_Å": {"H159–N130": 1.02, "Hf112–S158": 2.56, "S158–H159": 2.58, "Hf112–N130": 2.37}, "bonded_neighbours_Å": {"Hf112": "O98 2.02, N115 2.06, N145 2.08, N130 2.37, S158 2.56, C116 2.83", "N130": "H159 1.02, C131 1.49, C129 1.49, Hf112 2.37", "S158": "H160 1.35, Hf112 2.56", "H159": "N130 1.02"}, "bader_charges_e": {"Hf112": 2.48, "N130": -1.11, "S158": -0.55, "H159": 0.37}, "gap_eV": {"r²SCAN+rVV10": 4.11, "HSE06-D3(BJ)": 4.91}, "dipole_e_Å": 0.16, "other_bonds_since_the_reactants": "O104–Hf112 parted"}, {"state": "the surface after the step", "is": "a minimum", "lengths_Å": {"Hf112–S158": 2.46}, "stiff_vibrations_per_cm": [2651, 3729], "bonded_neighbours_Å": {"Hf112": "O98 1.97, O104 2.46, N145 2.03, N115 2.11, S158 2.46", "S158": "H160 1.35, Hf112 2.46"}, "bader_charges_e": {"Hf112": 2.48, "S158": -0.55}, "gap_eV": {"r²SCAN+rVV10": 4.09, "HSE06-D3(BJ)": 4.89}, "band_edges_from_the_vacuum_eV": {"r²SCAN+rVV10": {"highest_filled": -5.56, "lowest_empty": -1.47}, "HSE06-D3(BJ)": {"highest_filled": -6.16, "lowest_empty": -1.27}}, "dipole_e_Å": 0.05}, {"state": "the leaving gas", "is": "a molecule of C₄H₁₁N", "lengths_Å": {"H159–N130": 1.02}, "bonded_neighbours_Å": {"N130": "H159 1.02, C131 1.45, C129 1.45", "H159": "N130 1.02"}, "bader_charges_e": {"N130": -1.04, "H159": 0.33}, "homo_lumo_gap_eV": {"r²SCAN+rVV10": 5.15, "HSE06-D3(BJ)": 5.58}}]}, "structures": {"about": "Positions in Å of the reacting groups and the atoms that hold them, with the vacuum along +z. The slab is periodic in its plane, so two bonded atoms may be printed a cell apart. The minima and saddles are r²SCAN+rVV10's.", "the path's start": "O98 1.61 11.29 13.82; O104 4.56 11.70 14.18; Hf112 2.47 11.65 15.58; N115 2.82 13.69 15.99; C116 2.13 14.36 17.11; C128 -1.19 12.95 16.51; C129 -0.56 11.61 16.10; N130 0.77 11.34 16.66; C131 0.71 10.58 17.90; C132 0.10 11.30 19.11; H133 -1.28 13.05 17.59; H134 -0.60 13.78 16.14; H135 -2.20 13.03 16.08; H136 -0.49 11.60 15.01; H137 -1.24 10.79 16.38; H138 1.73 10.27 18.16; H139 0.14 9.65 17.74; H140 -0.97 11.47 18.98; H141 0.23 10.69 20.00; H142 0.58 12.27 19.27; N145 3.73 10.35 16.56; S158 3.59 11.31 20.74; H159 2.90 11.48 19.60; H160 2.59 11.83 21.47", "the saddle": "O98 1.58 11.23 13.84; O104 4.53 11.69 14.19; Hf112 2.34 11.68 15.60; N115 2.78 13.71 15.90; C116 2.08 14.29 17.06; C128 -1.43 13.05 17.02; C129 -0.57 12.35 15.98; N130 0.42 11.39 16.52; C131 -0.09 10.00 16.53; C132 -1.43 9.79 17.20; H133 -2.00 12.34 17.62; H134 -0.82 13.64 17.71; H135 -2.13 13.72 16.52; H136 -0.04 13.12 15.40; H137 -1.20 11.83 15.24; H138 0.66 9.41 17.06; H139 -0.14 9.63 15.49; H140 -2.24 10.28 16.67; H141 -1.66 8.72 17.21; H142 -1.41 10.14 18.24; N145 3.41 10.25 16.53; S158 1.22 11.49 19.34; H159 0.69 11.55 17.80; H160 0.59 12.61 19.72", "the path's end": "O98 1.46 11.12 14.07; O104 4.98 11.71 14.25; Hf112 1.91 11.47 16.01; N115 2.39 13.46 16.09; C116 1.52 14.03 17.14; C128 -2.16 12.99 16.58; C129 -1.24 12.29 15.59; N130 -0.44 11.21 16.24; C131 -0.93 9.84 15.93; C132 -2.36 9.59 16.37; H133 -2.87 12.29 17.02; H134 -1.58 13.45 17.39; H135 -2.72 13.78 16.08; H136 -0.55 13.00 15.14; H137 -1.81 11.85 14.78; H138 -0.27 9.15 16.46; H139 -0.81 9.68 14.86; H140 -3.08 10.22 15.83; H141 -2.63 8.56 16.16; H142 -2.48 9.76 17.44; N145 3.62 10.31 16.24; S158 1.67 10.70 18.43; H159 -0.54 11.31 17.24; H160 0.55 11.25 18.94"}, "notes_on_the_results": {"doubts": ["The path's start lies 0.55 eV above the adsorbed complex. No path up to it was converged, so a higher saddle may lie there. Or a much easier way may start from that complex.", "Another proposed path, which might be lower, came to nothing in DFT. The path has a hump, at which no saddle was found."]}, "run_times": ["search for the lowest product with the learned potential PET-MAD and D3(BJ), 2 runs (160 to 173 atoms): 449 to 1,316 s each on 16 vCPUs (AMD EPYC, Intel Xeon).", "first guesses at the step's saddles with the learned potential PET-MAD and D3(BJ), 2 runs (160 to 173 atoms): 611 to 710 s each on 16 vCPUs (Intel Xeon).", "relaxations with a learned potential, and not DFT, 3 runs (144 to 160 atoms): 42 to 68 s each on one shared H100.", "checks of the proposed structures with the learned potential PET-MAD and D3(BJ), 3 runs (160 to 173 atoms): 97 to 501 s each on 8 vCPUs (AMD EPYC).", "r²SCAN+rVV10 relaxation in our DFT code, with the learned potential PET-MAD choosing the steps, 16 runs (112 to 160 atoms): 40 to 211 s each on 16 vCPUs (AMD EPYC, Intel Xeon, Intel Xeon 6975P-C).", "r²SCAN+rVV10 single point in our DFT code, with a search for lower electronic states, 19 runs (112 to 160 atoms): 43 to 318 s each on 16 vCPUs (AMD EPYC, Intel Xeon, Intel Xeon 6975P-C).", "r²SCAN+rVV10 relaxation of a molecule in our DFT code, with the learned potential PET-MAD choosing the steps (61 atoms): 201 s on 16 vCPUs (AMD EPYC).", "r²SCAN+rVV10 single point of a molecule in our DFT code, with a search for lower electronic states (61 atoms): 147 s on 16 vCPUs (AMD EPYC).", "search for the step's paths with the learned potential PET-MAD and D3(BJ) (160 atoms): 10,279 s on 16 vCPUs (AMD EPYC).", "searches for saddles and their ends with a learned potential, and not DFT, 3 runs (160 atoms): 39 to 488 s each on one shared H100.", "turning groups about their bonds, with no energies: 4 s on 4 vCPUs (AMD EPYC).", "r²SCAN+rVV10 relaxation of a molecule in our DFT code, with the learned potential PET-MAD choosing the steps, 3 runs (3 to 16 atoms): 14 to 53 s each on 8 vCPUs (AMD EPYC).", "r²SCAN+rVV10 single point of a molecule in our DFT code, with a search for lower electronic states, 3 runs (3 to 16 atoms): 20 to 77 s each on 8 vCPUs (AMD EPYC).", "r²SCAN+rVV10 search for saddles and their ends in our DFT code, with the learned potential PET-MAD choosing the steps (160 atoms): 3,686 s on 16 vCPUs (Intel Xeon).", "rev-vdW-DF2 single point in our DFT code, with a search for lower electronic states, 2 runs (144 to 157 atoms): 77 to 190 s each on 16 vCPUs (Intel Xeon, Intel Xeon 6975P-C).", "RPBE single point in our DFT code, with a search for lower electronic states, 2 runs (144 to 157 atoms): 71 to 94 s each on 16 vCPUs (Intel Xeon).", "HSE06-D3(BJ) single point in our DFT code, with a search for lower electronic states, 2 runs (144 to 157 atoms): 412 to 600 s each on 16 vCPUs (AMD EPYC, AMD EPYC 9755).", "ωB97M-V single point in our DFT code, with a search for lower electronic states, 2 runs (144 to 157 atoms): 915 to 938 s each on 16 vCPUs (Intel Xeon).", "rev-vdW-DF2 single point of a molecule in our DFT code, with a search for lower electronic states, 2 runs (3 to 16 atoms): 12 to 138 s each on 8 vCPUs (AMD EPYC, Intel Xeon).", "RPBE single point of a molecule in our DFT code, with a search for lower electronic states, 2 runs (3 to 16 atoms): 6 to 100 s each on 8 vCPUs (AMD EPYC, Intel Xeon).", "HSE06-D3(BJ) single point of a molecule in our DFT code, with a search for lower electronic states, 2 runs (3 to 16 atoms): 11 to 63 s each on 8 vCPUs (AMD EPYC, AMD EPYC 9755).", "ωB97M-V single point of a molecule in our DFT code, with a search for lower electronic states, 2 runs (3 to 16 atoms): 30 to 306 s each on 8 vCPUs (AMD EPYC, Intel Xeon).", "rev-vdW-DF2 single points on 4 structures in our DFT code, with a search for lower electronic states (160 atoms): 653 s on 16 vCPUs (Intel Xeon).", "RPBE single points on 4 structures in our DFT code, with a search for lower electronic states (160 atoms): 158 s on 16 vCPUs (AMD EPYC).", "HSE06-D3(BJ) single points on 4 structures in our DFT code, with a search for lower electronic states (160 atoms): 3,106 s on 16 vCPUs (Intel Xeon).", "ωB97M-V single points on 4 structures in our DFT code, with a search for lower electronic states (160 atoms): 12,103 s on 16 vCPUs (Intel Xeon).", "r²SCAN+rVV10 force constants by finite differences in our DFT code, 5 runs (144 to 160 atoms): 936 to 2,680 s each on 16 vCPUs (AMD EPYC, Intel Xeon).", "r²SCAN+rVV10 force constants by finite differences in our DFT code, 2 runs (3 to 16 atoms): 31 to 632 s each on 8 vCPUs (AMD EPYC, Intel Xeon)."]}